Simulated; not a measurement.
{"formula": "BaCoRuO5", "space_group": "P-1", "property": "relaxed structure and formation energy", "method": {"name": "r²SCAN+U (U = 2.3 eV on Co)", "program": "dft", "known_error": "On oxides and halides with a U in our tests, it missed measured formation enthalpies by 0.03 eV per atom and volumes by 1% on average. Its competing phases and elements may have used any of our builds. Put on one zero, their energies agreed within 0.13 meV per atom in nine of ten, but about one magnetic run in fifty ended in another state."}, "notes": ["A learned potential took the relaxation's first steps, and DFT finished it. No distortion of lower symmetry was looked for, except any that an order of spins or orbitals brings, so the crystal may be unstable against one.", "The hull is built from a list of measured and predicted phases of these elements, in the same method. Most of those were relaxed by a learned potential and then loosely by DFT, which in a few left the potential's cell as it was.", "The energies of the metals with a U, and of O₂, F₂ and Cl₂, each have a shift that is fitted to measured formation enthalpies.", "A label such as Ru1 counts that element's sites, in the structure's order.", "The formation energy is relative to bcc Ba, Co's fitted energy, hcp Ru and O₂'s fitted energy.", "Our list of phases has no other structure of this formula, so none was compared.", "The calculation leaves out spin–orbit coupling, which is strong on Ru, and can change or remove the moments, and with them the order and any gap.", "r²SCAN+U can choose the wrong magnetic order, or give one to a crystal that really has none."], "caution": "Some of these results are doubtful; see the notes after them.", "structure": {"cell": {"a": 5.579, "b": 5.865, "c": 7.328, "alpha": 108.47, "beta": 97.26, "gamma": 109.05}, "sites": [["Ba", "2i", 0.3595, 0.693, 0.1911], ["Co", "2i", 0.3062, 0.6635, 0.6937], ["Ru", "1a", 0, 0, 0], ["Ru", "1b", 0, 0, 0.5], ["O", "2i", 0.0324, 0.1399, 0.7898], ["O", "2i", 0.0797, 0.7078, 0.8556], ["O", "2i", 0.2606, 0.8589, 0.5465], ["O", "2i", 0.2667, 0.3303, 0.5436], ["O", "2i", 0.3778, 0.2085, 0.115]], "relaxed_in": "r²SCAN+U (U = 2.3 eV on Co)", "before_relaxation": {"source": "a calculated one from the Alexandria database", "space_group": "C2/c", "cell": {"a": 6.877, "b": 9.547, "c": 7.43, "beta": 111.94}, "sites": [["Ba", "4e", 0, 0.3338, 0.25], ["Co", "4e", 0, 0.6873, 0.25], ["Ru", "4a", 0, 0, 0], ["O", "4e", 0, 0.0572, 0.25], ["O", "8f", 0.0859, 0.1908, 0.5972], ["O", "8f", 0.2014, 0.4325, 0.9168]]}}, "values": {"formation_energy_eV_per_atom": -1.748, "energy_above_hull_meV_per_atom": 61, "band_gap_eV": 0.43, "gap_is_direct": false, "least_direct_gap_eV": 0.84, "density_g_per_cm3": 6.03, "volume_Å3_per_atom": 12.99, "magnetic_order": "ferrimagnetic", "kind_of_order_is_decided_in_this_method": true, "net_moment_μB_per_formula_unit": 1.0, "dimensions_of_bonding": 3, "is_polar": false, "nearest_neighbours_Å": {"Co–O": 1.84, "Ru–O": 1.92, "Ba–O": 2.67}, "neighbours": {"Ba": "11 O at 2.67 to 3.35 Å [1 more O at 3.82 Å]", "Co": "4 O (1 at 1.84, 2 at 1.86 and 1 at 1.87 Å) [CoO₄ tetrahedron, angles 101 to 119°]", "Ru1 and Ru2": "6 O at 1.92 to 1.98 Å [RuO₆ octahedron, angles 86 to 94°]", "O1": "2 Ru at 1.96 and 1.98 Å (137° apart) and 3 Ba (1 at 2.67, 1 at 3.18 and 1 at 3.35 Å)", "O2 and O3": "1 Co at 1.86 Å, 1 Ru at 1.93 to 1.94 Å (Co–O–Ru 134°) and 2 Ba at 2.67 to 2.78 Å", "O4": "1 Co at 1.84 Å, 1 Ru at 1.92 Å (Co–O–Ru 131°) and 1 Ba at 2.73 Å", "O5": "1 Co at 1.87 Å, 1 Ru at 1.97 Å (Co–O–Ru 154°) and 3 Ba (1 at 2.76, 1 at 2.93 and 1 at 3.22 Å)"}, "shortest_distances_of_other_pairs_Å": {"Ba–Co": 3.38, "Co–Ru": 3.41, "Ba–Ru": 3.51, "Co–Co": 3.64, "Ru–Ru": 3.66, "Ba–Ba": 3.85}, "lowest_mixture_of_other_formulas": [{"formula": "Ba3Ru2O9", "space_group": "R-3c", "share_of_atoms": 0.328, "formation_energy_eV_per_atom": -2.131, "structure_is_from": "Alexandria"}, {"formula": "BaRu2O6", "space_group": "P-31m", "share_of_atoms": 0.281, "formation_energy_eV_per_atom": -1.765, "structure_is_by_analogy": true}, {"formula": "Co3O4", "space_group": "Fd-3m", "share_of_atoms": 0.273, "formation_energy_eV_per_atom": -1.309, "structure_is_from": "the Materials Project"}, {"formula": "Ba3CoRu2O9", "space_group": "P6_3/mmc", "share_of_atoms": 0.117, "formation_energy_eV_per_atom": -2.18, "structure_is_from": "the Materials Project"}], "energy_above_that_mixture_meV_per_atom": 61}, "notes_on_the_results": {"notes": ["The crystal's relaxation began in space group C2/c with 16 atoms in the primitive cell, and didn't keep that symmetry.", "Through its 11 O, Ba shares faces with 2 Ba and 3 Ru, edges with 2 Ba, 3 Co and 2 Ru, and corners with 4 Ba, 2 Co and 1 Ru. Through its 4 O, Co shares edges with 3 Ba, and corners with 2 Ba and 4 Ru. Through its 6 O, Ru1 shares faces with 4 Ba, edges with 2 Ba, and corners with 4 Co and 2 Ru (Ru–O–Ru 137°). Through its 6 O, Ru2 shares faces with 2 Ba, edges with 2 Ba, and corners with 2 Ba, 4 Co and 2 Ru (Ru–O–Ru 137°).", "Occupations of the d shells' natural orbitals, out of 1 for each spin, with U = 2.3 eV on Co: Co, majority 0.99 × 3, 0.98 × 2 and minority 0.98, 0.37, 0.31, 0.24, 0.19.", "The electrons with a U may settle in several states, and this is the lowest that a search found in this cell.", "The band gap runs from the top of the valence bands at the zone-boundary point k = (0, 0.5, 0) in the minority spin to the bottom of the conduction bands at the zone-boundary point k = (0, 0.5, 0) in the other. The least direct gap within one spin lies at the zone-boundary point k = (0, 0.5, 0). Here k is in the reciprocal axes of the conventional cell.", "The crystal has moments on Ru, which has no U, and in our tests on such compounds the gap in r²SCAN+U was typically a third of HSE06's."]}, "run_times": {"relaxation_and_ground_state": ["The learned potential PET-OMat, first guess at the structure, which DFT may not use (16 atoms): 14 s on 4 vCPUs (AMD EPYC).", "r²SCAN+U single point, 3 runs (16 atoms): from 19 s (45 k-points, spin-polarised) to 31 s (100 k-points, light settings) on 4 vCPUs (AMD EPYC), summing to 73 s.", "r²SCAN+U single point, 50 runs: from 9 s (16 atoms, 96 k-points, light settings) to 2.7 min (32 atoms, 112 k-points, spin-polarised) on 16 vCPUs (AMD EPYC), summing to 22 min.", "r²SCAN+U search for the lowest filling of the orbitals, 3 runs (spin-polarised, light settings): from 48 s (32 atoms, 8 k-points) to 9.3 min (16 atoms, 18 k-points) on 4 vCPUs (AMD EPYC), summing to 11 min.", "r²SCAN+U single point (16 atoms, 45 k-points, spin-polarised): 5.7 min on 4 vCPUs (AMD EPYC).", "r²SCAN+U relaxation, 8 runs (spin-polarised): from 30 s (16 atoms, 100 k-points, 6 steps) to 4.0 min (32 atoms, 60 k-points, 10 steps) on 16 vCPUs (AMD EPYC), summing to 15 min.", "r²SCAN+U single point with band energies, 3 runs (16 atoms, 210 k-points, spin-polarised): from 32 s (bands at 45 k-points) to 94 s (bands at 24 k-points) on 16 vCPUs (AMD EPYC), summing to 3.1 min.", "Together these used 12 vCPU-hours."]}}